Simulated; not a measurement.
{"formula": "La12Si5Bi", "space_group": "Immm", "property": "orbital make-up of the electronic states", "method": {"name": "r²SCAN, with Löwdin's projections of the states", "program": "our DFT code", "known_error": "In our tests on 61 crystals, our DFT code and VASP agreed within 0.05 eV on a centre and 1 point on a share nine times in ten, but another choice of orbitals often changes a share by 10 to 60% of itself, and typically moves a centre by 0.1 eV, or by 0.3 for an early metal's d and 0.7 for a metal's p."}, "notes": ["Our DFT code projects the states on free atoms' orbitals, made orthogonal by Löwdin's method, and our own script averages over energy, so counts and shares are approximate.", "A shell's centre is the mean energy of the middle 80% of its filled states, over all its element's atoms, and its marks are the means around their 10% and 90% points. Its count includes its share of the bonds, so a formally empty shell has one too.", "Energies are from the Fermi level, and states are counted down to −12 eV, or −17 for La 5d, Si 3p, Bi 6s and Bi 6p. A shell may have gaps between its marks, so its centre is a mean and needn't be a level. Weight in a distant band can pull a mark far out, and the centre too.", "Densities of states are of both spins, and are converged to about 5%, except beside narrow peaks and in dips. Those at the Fermi level are averaged over about 0.1 eV, so beside a steep edge they take in its tail.", "The rest of the states lies in shells that aren't named, such as most elements' outer s, or in no orbital, as between the atoms. Most metals' empty p shells aren't projected on, so their neighbours' counts and shares take in part of that weight.", "The d shell of La is wide enough to take in part of the neighbours' states, so its weight in the filled states and at the Fermi level can be too high.", "The f shell of La is empty in the free atom, so its count is mixed in from other states, and its weight in the filled states and at the Fermi level depends much on the projection.", "These states are calculated without spin–orbit coupling, which would split Bi 6p."], "caution": "The crystal's structure or ground state is in some doubt; see the notes after the results.", "values": {"filled_shells": {"La 5d": {"electrons_per_atom": 2.2, "centre_eV": -1.47, "lower_mark_eV": -4.5, "upper_mark_eV": -0.3}, "La 4f": {"electrons_per_atom": 0.1, "centre_eV": -1.25, "lower_mark_eV": -3.5, "upper_mark_eV": -0.2}, "Si 3p": {"electrons_per_atom": 2.8, "centre_eV": -2.16, "lower_mark_eV": -4.0, "upper_mark_eV": -1.1}, "Bi 6s": {"electrons_per_atom": 1.6, "centre_eV": -10.93, "lower_mark_eV": -11.0, "upper_mark_eV": -10.7}, "Bi 6p": {"electrons_per_atom": 3.7, "centre_eV": -2.54, "lower_mark_eV": -3.3, "upper_mark_eV": -1.5}}, "states_at_the_fermi_level_per_eV_per_atom": 0.68, "mean_states_per_eV_per_atom_in_ranges_from_the_fermi_level": {"−1.5 to 0 eV": 0.81, "−0.3 to 0 eV": 0.74, "0 to 0.3 eV": 0.89, "0 to 1.5 eV": 1.29}, "shares_at_the_fermi_level_percent": {"La 5d": 79, "La 4f": 7, "Si 3p": 5, "the rest": 8}, "states_at_the_fermi_level_per_eV_per_atom_of_its_element": {"La 5d": 0.81, "La 4f": 0.074, "Si 3p": 0.11, "Bi 6s": 0.012, "Bi 6p": 0.06}}, "structure": {"cell": {"a": 9.831, "b": 10.239, "c": 10.979}, "sites": [["La", "8l", 0, 0.2003, 0.2253], ["La", "8m", 0.2925, 0, 0.3165], ["La", "8n", 0.2667, 0.184, 0], ["Si", "2a", 0, 0, 0], ["Si", "4g", 0, 0.3823, 0], ["Si", "4j", 0.5, 0, 0.109], ["Bi", "2c", 0.5, 0.5, 0]], "relaxed_in": "r²SCAN", "starting_structure": "a calculated one from the Alexandria database"}, "ground_state": {"method": "r²SCAN", "program": "our DFT code", "energy_above_hull_meV_per_atom": 29, "magnetic_order": "ferromagnetic", "kind_of_order_is_decided_in_this_method": false}, "notes_on_the_results": {"notes": ["Within 1.5 eV of the Fermi level the density of states, per eV and atom and averaged over about 0.1 eV, is highest (2.35) at the upper end of that range. Within 1.5 eV of the Fermi level it is lowest (0.56) at −0.90 eV.", "The remaining notes are on the crystal's structure and ground state.", "The magnetic order is undecided, since the lowest states are too close to rank with confidence. DFT often gives a metal weak moments that the real one lacks, so this one's may not be real."]}, "run_times": {"this_property": ["Our DFT code, r²SCAN single point with density of states (18 atoms, 5×5×5 k-mesh, 10×10×10 k-mesh for the density of states, spin-polarised): 5.6 min on 16 vCPUs (AMD EPYC)."]}}